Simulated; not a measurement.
{"formula": "TiRh2Sn2", "space_group": "Pmmn", "property": "magnetic moments under pressure", "method": {"name": "r²SCAN, from cells of slightly less and more volume with the shape and atoms relaxed, at 0 K", "program": "dft", "known_error": "In our tests of r²SCAN on three strongly magnetic metals, the net moment's fall with pressure was within 12% of the measured one in two of them, but three times too small in YFe₂, and in 29 crystals whose d ln m/d ln V was 1 or more, another meta-GGA found no magnetic order in half, and typically differed by a factor of two in the rest."}, "notes": ["The values leave out spin–orbit coupling."], "caution": "Some of these results are doubtful; see the notes after them.", "values": {"log_moment_slope_with_log_volume": 1.32, "hydrostatic_bulk_modulus_GPa": 145}, "structure": {"origin_choice": 2, "cell": {"a": 4.406, "b": 4.427, "c": 9.425}, "sites": [["Ti", "2a", 0.25, 0.25, 0.1709], ["Rh", "2b", 0.25, 0.75, 0.005], ["Rh", "2b", 0.25, 0.75, 0.679], ["Sn", "2a", 0.25, 0.25, 0.493], ["Sn", "2a", 0.25, 0.25, 0.8285]], "relaxed_in": "r²SCAN", "starting_structure": "a calculated one from the Alexandria database"}, "ground_state": {"method": "r²SCAN", "program": "dft", "energy_above_hull_meV_per_atom": 21, "magnetic_order": "ferromagnetic", "kind_of_order_is_decided_in_this_method": false}, "notes_on_the_results": {"notes": ["With 2% less and more volume (steps of 0.02 in ln V), and the shape and atoms relaxed, in the same magnetic order, the pressure changes by +3.06 and −2.75 GPa, which is a bulk modulus of 145 GPa. Each 1% of volume changes a by 0.34%, b by 0.30% and c by 0.36%.", "The integral of the spin density's size, which is 0.07 μB per atom, changes by −2.46% when squeezed and by +2.81% when stretched, so d ln m/d ln V is 1.32. The net moment changes by −0.006 and +0.007 μB per formula unit.", "Its elastic constants didn't settle whether the structure is mechanically stable, and these results are for it with its symmetry kept.", "The remaining notes are on the crystal's structure and ground state.", "The magnetic order is undecided, since the lowest states are too close to rank with confidence. DFT often gives a metal weak moments that the real one lacks, so this one's may not be real."]}, "run_times": {"this_property": ["r²SCAN relaxation in a fixed cell, 6 runs (10 atoms, 486 k-points, spin-polarised): from 46 s (3 steps) to 68 s (4 steps) on 16 vCPUs, summing to 5.8 min."]}}